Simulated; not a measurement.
{"formula": "Rh3Bi2Se2", "space_group": "C2/m", "property": "Bader charges", "method": {"name": "r²SCAN, with Bader's analysis of the density", "program": "our DFT code", "known_error": "In our tests on over 100 crystals, our DFT code's and VASP's mean charges of an element differed by 0.01 e in the median, and by about 0.3 e at most, in perchlorates, where our DFT code's match a calculation with all the electrons."}, "notes": ["A Bader charge is not an oxidation state: in a salt it's usually smaller, and in an alloy it also counts how the atoms share the space.", "Our own script averages the atoms' charges, and gives any maximum of the density on a bond between two like atoms of a non-metal or metalloid to those atoms.", "Electrons between the atoms, as in an electride, count as an atom's unless the density has a maximum there.", "The values leave out spin–orbit coupling."], "values": {"mean_charges_e": {"Rh": -0.21, "Bi": 0.68, "Se": -0.36}, "mean_basin_volumes_Å3": {"Rh": 17.4, "Bi": 24.5, "Se": 23.8}}, "structure": {"cell": {"a": 11.469, "b": 8.406, "c": 8.357, "beta": 132.49}, "sites": [["Rh", "4e", 0.25, 0.25, 0], ["Rh", "4g", 0, 0.2376, 0], ["Rh", "4i", 0.255, 0, 0.7696], ["Bi", "4i", 0.0087, 0, 0.7617], ["Bi", "4i", 0.4848, 0, 0.213], ["Se", "8j", 0.2181, 0.2796, 0.683]], "relaxed_in": "r²SCAN", "starting_structure": "a calculated one from the Materials Cloud three-dimensional crystals database, as copied in the data set Massive Atomic Diversity"}, "ground_state": {"method": "r²SCAN", "program": "our DFT code", "energy_above_hull_meV_per_atom": 41, "magnetic_order": "none"}, "run_times": {"this_property": ["Our DFT code, r²SCAN single point with Bader charges (14 atoms, 288 k-points): 23 s on 16 vCPUs (AMD EPYC)."]}}